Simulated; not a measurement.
{"formula": "TaNi3", "space_group": "I4/mmm", "property": "phonon-limited electrical resistivity", "method": {"name": "Harmonic phonons and their coupling to the electrons by linear response in PBEsol, with spin–orbit coupling, and then the Boltzmann equation, whose result our own script scales to the converged plasma energy", "program": "dft", "known_error": "In our tests on 16 heavy metals it gave 0.6 to 1.3 times the measured resistivities, and typically 0.85 times."}, "notes": ["The mesh of phonons stands for a supercell 13 Å wide. The electrons' smearing of 0.4 eV, with which the phonons were calculated, can hide a weak charge-density wave. For the sums over the Fermi surface, the phonons and their coupling were interpolated onto a much denser mesh.", "The resistivity that is given without an axis is the inverse of the conductivity's mean over directions, the mean free path is a mean too, and the plasma energy a root mean square.", "In our tests on 19 superconductors, which were without spin–orbit coupling, λ in PBEsol missed the value inferred from experiment by a factor of 1.4 on average.", "It's in PBEsol since we don't run r²SCAN's linear response with spin–orbit coupling."], "caution": "Some of these results are doubtful; see the notes after them.", "values": {"resistivity_300K_microohm_cm": 9.8, "resistivity_by_axis_300K_microohm_cm": {"a": 8.7, "c": 13}, "resistivity_rise_300K_percent_per_K": 0.37, "resistivity_77K_microohm_cm": 1.2, "resistivity_of_8nm_wire_along_best_of_three_axes_300K_microohm_cm": 19, "current_weighted_mean_free_path_300K_nm": 14, "drude_lifetime_300K_fs": 28, "electronic_thermal_conductivity_by_wiedemann_franz_300K_W_per_m_K": 75, "plasma_energy_eV": 4.3, "plasma_energy_by_axis_eV": {"a": 4.5, "c": 3.8}, "root_mean_square_fermi_speed_1e6_m_per_s": 0.46, "states_of_both_spins_at_fermi_level_per_eV_per_atom": 0.38, "electron_phonon_coupling_lambda": 0.16, "transport_electron_phonon_coupling": 0.16, "phonon_energy_below_which_half_of_the_transport_coupling_lies_meV": 22, "phonon_energy_below_which_half_of_the_resistivity_at_77K_lies_meV": 18}, "structure": {"cell": {"a": 3.599, "c": 7.416}, "sites": [["Ta", "2a", 0, 0, 0], ["Ni", "2b", 0, 0, 0.5], ["Ni", "4d", 0, 0.5, 0.25]], "relaxed_in": "r²SCAN", "starting_structure": "a measured one from the Crystallography Open Database"}, "ground_state": {"method": "r²SCAN", "program": "dft", "energy_above_hull_meV_per_atom": 0, "magnetic_order": "none"}, "notes_on_the_results": {"notes": ["The values aren't for the structure given, but for the one to which it relaxes again in PBEsol without spin–orbit coupling, where its volume is 0.9% smaller.", "In μΩ cm, the resistivity is 1207 times the transport coupling, λ_tr, over the square of the plasma energy in eV, times 0.94 for how fully 300 K excites the phonons, and times 0.96 for the rest: the current favours the states that scatter least, and the bands change within kT of the Fermi level. The rise with temperature and the value at 77 K are by Ziman's formula, which at 77 K lay 10 to 80% above the full Boltzmann equation in our tests.", "The wire is a square one along a, the best of three directions at right angles, whose walls scatter every electron diffusely. Wires in other directions may differ: in our two tests on cubic metals, they gave up to 7% more in NiAl, and about twice as much in ReO₃.", "The mean free path isn't scaled to the converged plasma energy, and its convergence with the mesh for the Fermi surface wasn't checked. With an eighth of the points on the mesh for the Fermi surface, the resistivity comes out within 1%, and the wire's differs by under 1%. The full mesh's density of states is within 3% of the converged one. The phonons' own mesh wasn't refined. At q = (0.5, 0, 0.5) in the reciprocal axes of the cell that is given, where a distortion would double the primitive cell, the phonons are merely interpolated, so an instability there could be missed."]}, "run_times": {"this_property": ["PBEsol single point (4 atoms, 200 k-points): 5 s on 4 vCPUs (Intel Xeon Platinum 8488C).", "PBEsol relaxation, 2 runs (4 atoms): 14 s (864 k-points, 7 steps) and 21 s (4,500 k-points, 4 steps) on 4 vCPUs (Intel Xeon).", "PBEsol+SOC DFPT electron–phonon coupling with its ground state, Boltzmann resistivity and Eliashberg equations (4 atoms, 864 k-points, 32-point q-mesh, 16,384-point fine k- and q-mesh): 3.4 h on 60 vCPUs (Intel Xeon).", "Together these used 206 vCPU-hours."]}}